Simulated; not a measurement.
{"material": "amorphous Al₀.₉Si₀.₁O₁.₁₃N₀.₂₈ on GaN", "family": "amorphous insulators on GaN and silicon carbide", "design": {"channel": "GaN", "host": "Al", "guest": "Si", "share": 0.1, "nitrogen": 0.2}, "what": "one periodic stack of amorphous Al₀.₉Si₀.₁O₁.₁₃N₀.₂₈ and GaN(0001), with two interfaces", "formula": "Al52Ga120H18N138O72Si6", "method": "Quenched from the melt with the learned potential PET-MAD, and partly relaxed in r²SCAN with the channel's inner planes held. The barriers use this stack's line-up, HSE06 edges for the channel, and dielectric-dependent PBE0 edges for the vibrating glass. The channel is two mirrored halves, whose backs are capped with hydrogen and face each other across a gap.", "check_against_measurements": {"summary": "Barriers for holes were compared with 18 photoemission values from three groups, mostly of simple oxides on GaN. A change of insulator within one group's values was 0.63 eV off, against 1.03 eV for predicting no change, but among the metal oxides alone it was hardly better than predicting no change. Barriers for electrons failed the same check (1.6 eV off, no better than no change), and oxynitrides, the interface's own dipole and the other properties are unchecked.", "properties": {"barrier for holes": {"bar": "missed, with an error in a change of 0.63 eV, where 0.5 was allowed and predicting no change gives 1.03", "least_change_taken_as_resolved": "0.65 eV"}}, "failed": {"barrier for electrons": "an error in a change of 1.63 eV, against a bar of 0.50 and 1.60 for predicting no change"}}, "known_limit": "Against 12 measured cases on GaN and SiC, ten of this method's conduction edges were within about 0.8 eV, as often high as low. MgO's was about 3 eV too low, and that of an oxide of Al and Ti 1.5 eV too high. So a change in the barrier for electrons between insulators was no better than predicting none.", "caveats": ["By our own rule, a cell is partly crystallised if its cations' strongest Bragg peak is over half a perfect crystal's. Glassy ones have 0.15 to 0.4 of it, and some lie between.", "The hybrid's gaps of these glasses can miss those of real films by about 2 eV either way. Silica's is 9.9 eV against a measured 8.9 (Afanas'ev and Stesmans, 2000), and MgO's barriers on GaN are 2.3 eV for holes and 0.1 for electrons, against a measured 1.2 and 2.8 (Supardan and colleagues, 2019)."], "against_photoemission": "This very pair wasn't compared. In the check's Al₂O₃ on GaN, the insulator's conduction edge over the channel's valence edge is 0.13 eV above the median of 3 series of measurements (whose values span 0.8 eV), and the barrier for holes is within 0.1 eV of the median of 2 series of measurements (whose values span 0.8 eV). Nitrogen moves the valence edge, and this design may miss by another amount.", "quench_ps": 13.8, "partly_crystallised": false, "strongest_bragg_peak_of_the_cations": 0.206, "barriers_ev": {"electrons": 1.767, "holes": 1.158}, "r2scan_gap_at_one_k_point_ev": 1.629, "largest_force_left_ev_angstrom": 0.111, "structure_from_learned_potential": {"lattice_angstrom": [[9.567, 5.524, 0.0], [-9.567, 5.524, 0.0], [0.0, 0.0, 47.766]], "sites_fractional": [["Ga", 0.0013, 0.5065, 0.5904], ["Ga", 0.1627, 0.8357, 0.5874], ["Ga", 0.0124, 0.0182, 0.5877], ["Ga", 0.1582, 0.3153, 0.5872], ["Ga", 0.3296, 0.6569, 0.5861], ["Ga", 0.3451, 0.172, 0.5843], ["Ga", 0.4974, 0.4959, 0.5883], ["Ga", 0.667, 0.8345, 0.5857], ["Ga", 0.4987, 0.9992, 0.5834], ["Ga", 0.677, 0.3387, 0.5905], ["Ga", 0.8345, 0.6726, 0.5879], ["Ga", 0.8333, 0.1688, 0.5852], ["N", 0.1658, 0.6677, 0.575], ["N", 0.3329, 0.9992, 0.5721], ["N", 0.179, 0.1673, 0.5711], ["N", 0.3252, 0.4873, 0.5736], ["N", 0.4998, 0.8307, 0.573], ["N", 0.5132, 0.339, 0.5736], ["N", 0.6629, 0.6667, 0.5747], ["N", 0.8359, 0.0015, 0.5744], ["N", 0.6667, 0.1696, 0.5737], ["N", 0.8381, 0.5041, 0.5746], ["N", 0.9988, 0.8426, 0.5744], ["N", 0.0013, 0.3382, 0.5755], ["Ga", 0.1658, 0.6665, 0.5336], ["Ga", 0.3322, 0.9995, 0.5321], ["Ga", 0.1681, 0.1667, 0.5316], ["Ga", 0.3325, 0.4975, 0.5331], ["Ga", 0.4998, 0.8325, 0.5323], ["Ga", 0.5028, 0.3348, 0.5332], ["Ga", 0.6661, 0.6659, 0.5334], ["Ga", 0.8341, 0.9998, 0.5328], ["Ga", 0.6665, 0.1685, 0.5328], ["Ga", 0.8338, 0.4999, 0.5339], ["Ga", 0.9998, 0.8348, 0.5335], ["Ga", 0.0013, 0.3358, 0.5335], ["N", 0.0, 0.5, 0.5196], ["N", 0.1667, 0.8333, 0.5196], ["N", 0.0, 0.0, 0.5196], ["N", 0.1667, 0.3333, 0.5196], ["N", 0.3333, 0.6667, 0.5196], ["N", 0.3333, 0.1667, 0.5196], ["N", 0.5, 0.5, 0.5196], ["N", 0.6667, 0.8333, 0.5196], ["N", 0.5, 0.0, 0.5196], ["N", 0.6667, 0.3333, 0.5196], ["N", 0.8333, 0.6667, 0.5196], ["N", 0.8333, 0.1667, 0.5196], ["Ga", 0.0, 0.5, 0.4787], ["Ga", 0.1667, 0.8333, 0.4787], ["Ga", 0.0, 0.0, 0.4787], ["Ga", 0.1667, 0.3333, 0.4787], ["Ga", 0.3333, 0.6667, 0.4787], ["Ga", 0.3333, 0.1667, 0.4787], ["Ga", 0.5, 0.5, 0.4787], ["Ga", 0.6667, 0.8333, 0.4787], ["Ga", 0.5, 0.0, 0.4787], ["Ga", 0.6667, 0.3333, 0.4787], ["Ga", 0.8333, 0.6667, 0.4787], ["Ga", 0.8333, 0.1667, 0.4787], ["N", 0.1667, 0.6667, 0.4653], ["N", 0.3333, 1.0, 0.4653], ["N", 0.1667, 0.1667, 0.4653], ["N", 0.3333, 0.5, 0.4653], ["N", 0.5, 0.8333, 0.4653], ["N", 0.5, 0.3333, 0.4653], ["N", 0.6667, 0.6667, 0.4653], ["N", 0.8333, 1.0, 0.4653], ["N", 0.6667, 0.1667, 0.4653], ["N", 0.8333, 0.5, 0.4653], ["N", 0.0, 0.8333, 0.4653], ["N", 1.0, 0.3333, 0.4653], ["Ga", 0.1667, 0.6667, 0.4243], ["Ga", 0.3333, 1.0, 0.4243], ["Ga", 0.1667, 0.1667, 0.4243], ["Ga", 0.3333, 0.5, 0.4243], ["Ga", 0.5, 0.8333, 0.4243], ["Ga", 0.5, 0.3333, 0.4243], ["Ga", 0.6667, 0.6667, 0.4243], ["Ga", 0.8333, 1.0, 0.4243], ["Ga", 0.6667, 0.1667, 0.4243], ["Ga", 0.8333, 0.5, 0.4243], ["Ga", 0.0, 0.8333, 0.4243], ["Ga", 1.0, 0.3333, 0.4243], ["N", 0.0, 0.5, 0.4109], ["N", 0.1667, 0.8333, 0.4109], ["N", 0.0, 0.0, 0.4109], ["N", 0.1667, 0.3333, 0.4109], ["N", 0.3333, 0.6667, 0.4109], ["N", 0.3333, 0.1667, 0.4109], ["N", 0.5, 0.5, 0.4109], ["N", 0.6667, 0.8333, 0.4109], ["N", 0.5, 0.0, 0.4109], ["N", 0.6667, 0.3333, 0.4109], ["N", 0.8333, 0.6667, 0.4109], ["N", 0.8333, 0.1667, 0.4109], ["Ga", 0.0, 0.5, 0.3699], ["Ga", 0.1667, 0.8333, 0.3699], ["Ga", 0.0, 0.0, 0.3699], ["Ga", 0.1667, 0.3333, 0.3699], ["Ga", 0.3333, 0.6667, 0.3699], ["Ga", 0.3333, 0.1667, 0.3699], ["Ga", 0.5, 0.5, 0.3699], ["Ga", 0.6667, 0.8333, 0.3699], ["Ga", 0.5, 0.0, 0.3699], ["Ga", 0.6667, 0.3333, 0.3699], ["Ga", 0.8333, 0.6667, 0.3699], ["Ga", 0.8333, 0.1667, 0.3699], ["N", 0.1667, 0.6667, 0.3565], ["N", 0.3333, 1.0, 0.3565], ["N", 0.1667, 0.1667, 0.3565], ["N", 0.3333, 0.5, 0.3565], ["N", 0.5, 0.8333, 0.3565], ["N", 0.5, 0.3333, 0.3565], ["N", 0.6667, 0.6667, 0.3565], ["N", 0.8333, 1.0, 0.3565], ["N", 0.6667, 0.1667, 0.3565], ["N", 0.8333, 0.5, 0.3565], ["N", 0.0, 0.8333, 0.3565], ["N", 1.0, 0.3333, 0.3565], ["H", 0.3333, 1.0, 0.3352], ["H", 0.1667, 0.1667, 0.3352], ["H", 0.3333, 0.5, 0.3352], ["H", 0.5, 0.8333, 0.3352], ["H", 0.6667, 0.6667, 0.3352], ["H", 0.6667, 0.1667, 0.3352], ["H", 0.8333, 0.5, 0.3352], ["H", 0.0, 0.8333, 0.3352], ["H", 1.0, 0.3333, 0.3352], ["Ga", 0.0, 0.5034, 0.9994], ["Ga", 0.164, 0.8354, 0.0036], ["Ga", 0.0083, 0.008, 0.0013], ["Ga", 0.1683, 0.3342, 0.9992], ["Ga", 0.3308, 0.6694, 0.9996], ["Ga", 0.3351, 0.1699, 0.0016], ["Ga", 0.4978, 0.5049, 0.9988], ["Ga", 0.6713, 0.8335, 0.0024], ["Ga", 0.4973, 0.0003, 0.998], ["Ga", 0.6709, 0.3339, 0.9984], ["Ga", 0.8307, 0.6638, 0.0013], ["Ga", 0.831, 0.1659, 0.9996], ["N", 0.1647, 0.667, 0.0144], ["N", 0.3352, 0.0015, 0.0143], ["N", 0.1708, 0.1707, 0.0154], ["N", 0.3331, 0.5049, 0.0131], ["N", 0.5027, 0.8354, 0.0122], ["N", 0.5052, 0.3394, 0.0116], ["N", 0.6663, 0.6658, 0.0147], ["N", 0.8362, 0.0034, 0.0138], ["N", 0.6642, 0.1653, 0.0128], ["N", 0.8327, 0.4991, 0.0136], ["N", 0.9939, 0.8337, 0.014], ["N", 0.9978, 0.3342, 0.0118], ["Ga", 0.1663, 0.6658, 0.0547], ["Ga", 0.3346, 0.0007, 0.0547], ["Ga", 0.1673, 0.1675, 0.0551], ["Ga", 0.3335, 0.5007, 0.0539], ["Ga", 0.4998, 0.8338, 0.0539], ["Ga", 0.5016, 0.3349, 0.0535], ["Ga", 0.6664, 0.6659, 0.0549], ["Ga", 0.8341, 0.001, 0.0546], ["Ga", 0.6661, 0.1663, 0.0538], ["Ga", 0.8332, 0.4994, 0.0543], ["Ga", 0.9985, 0.8334, 0.0549], ["Ga", 1.0, 0.3335, 0.0535], ["N", 0.0, 0.5, 0.0678], ["N", 0.1667, 0.8333, 0.0678], ["N", 0.0, 0.0, 0.0678], ["N", 0.1667, 0.3333, 0.0678], ["N", 0.3333, 0.6667, 0.0678], ["N", 0.3333, 0.1667, 0.0678], ["N", 0.5, 0.5, 0.0678], ["N", 0.6667, 0.8333, 0.0678], ["N", 0.5, 0.0, 0.0678], ["N", 0.6667, 0.3333, 0.0678], ["N", 0.8333, 0.6667, 0.0678], ["N", 0.8333, 0.1667, 0.0678], ["Ga", 0.0, 0.5, 0.1087], ["Ga", 0.1667, 0.8333, 0.1087], ["Ga", 0.0, 0.0, 0.1087], ["Ga", 0.1667, 0.3333, 0.1087], ["Ga", 0.3333, 0.6667, 0.1087], ["Ga", 0.3333, 0.1667, 0.1087], ["Ga", 0.5, 0.5, 0.1087], ["Ga", 0.6667, 0.8333, 0.1087], ["Ga", 0.5, 0.0, 0.1087], ["Ga", 0.6667, 0.3333, 0.1087], ["Ga", 0.8333, 0.6667, 0.1087], ["Ga", 0.8333, 0.1667, 0.1087], ["N", 0.1667, 0.6667, 0.1221], ["N", 0.3333, 1.0, 0.1221], ["N", 0.1667, 0.1667, 0.1221], ["N", 0.3333, 0.5, 0.1221], ["N", 0.5, 0.8333, 0.1221], ["N", 0.5, 0.3333, 0.1221], ["N", 0.6667, 0.6667, 0.1221], ["N", 0.8333, 1.0, 0.1221], ["N", 0.6667, 0.1667, 0.1221], ["N", 0.8333, 0.5, 0.1221], ["N", 0.0, 0.8333, 0.1221], ["N", 1.0, 0.3333, 0.1221], ["Ga", 0.1667, 0.6667, 0.1631], ["Ga", 0.3333, 1.0, 0.1631], ["Ga", 0.1667, 0.1667, 0.1631], ["Ga", 0.3333, 0.5, 0.1631], ["Ga", 0.5, 0.8333, 0.1631], ["Ga", 0.5, 0.3333, 0.1631], ["Ga", 0.6667, 0.6667, 0.1631], ["Ga", 0.8333, 1.0, 0.1631], ["Ga", 0.6667, 0.1667, 0.1631], ["Ga", 0.8333, 0.5, 0.1631], ["Ga", 0.0, 0.8333, 0.1631], ["Ga", 1.0, 0.3333, 0.1631], ["N", 0.0, 0.5, 0.1765], ["N", 0.1667, 0.8333, 0.1765], ["N", 0.0, 0.0, 0.1765], ["N", 0.1667, 0.3333, 0.1765], ["N", 0.3333, 0.6667, 0.1765], ["N", 0.3333, 0.1667, 0.1765], ["N", 0.5, 0.5, 0.1765], ["N", 0.6667, 0.8333, 0.1765], ["N", 0.5, 0.0, 0.1765], ["N", 0.6667, 0.3333, 0.1765], ["N", 0.8333, 0.6667, 0.1765], ["N", 0.8333, 0.1667, 0.1765], ["Ga", 0.0, 0.5, 0.2175], ["Ga", 0.1667, 0.8333, 0.2175], ["Ga", 0.0, 0.0, 0.2175], ["Ga", 0.1667, 0.3333, 0.2175], ["Ga", 0.3333, 0.6667, 0.2175], ["Ga", 0.3333, 0.1667, 0.2175], ["Ga", 0.5, 0.5, 0.2175], ["Ga", 0.6667, 0.8333, 0.2175], ["Ga", 0.5, 0.0, 0.2175], ["Ga", 0.6667, 0.3333, 0.2175], ["Ga", 0.8333, 0.6667, 0.2175], ["Ga", 0.8333, 0.1667, 0.2175], ["N", 0.1667, 0.6667, 0.2309], ["N", 0.3333, 1.0, 0.2309], ["N", 0.1667, 0.1667, 0.2309], ["N", 0.3333, 0.5, 0.2309], ["N", 0.5, 0.8333, 0.2309], ["N", 0.5, 0.3333, 0.2309], ["N", 0.6667, 0.6667, 0.2309], ["N", 0.8333, 1.0, 0.2309], ["N", 0.6667, 0.1667, 0.2309], ["N", 0.8333, 0.5, 0.2309], ["N", 0.0, 0.8333, 0.2309], ["N", 1.0, 0.3333, 0.2309], ["H", 0.3333, 1.0, 0.2522], ["H", 0.1667, 0.1667, 0.2522], ["H", 0.3333, 0.5, 0.2522], ["H", 0.5, 0.8333, 0.2522], ["H", 0.6667, 0.6667, 0.2522], ["H", 0.6667, 0.1667, 0.2522], ["H", 0.8333, 0.5, 0.2522], ["H", 0.0, 0.8333, 0.2522], ["H", 1.0, 0.3333, 0.2522], ["O", 0.3646, 0.0287, 0.67], ["N", 0.8109, 0.5569, 0.6821], ["O", 0.883, 0.7112, 0.799], ["Al", 0.7679, 0.9906, 0.8424], ["Al", 0.0548, 0.8919, 0.8571], ["N", 0.2751, 0.8413, 0.923], ["Al", 0.1912, 0.1952, 0.9446], ["Si", 0.8148, 0.6073, 0.7709], ["O", 0.4791, 0.7126, 0.7171], ["O", 0.3257, 0.6281, 0.7659], ["Al", 0.959, 0.6288, 0.8819], ["O", 0.7986, 0.153, 0.6236], ["Al", 0.271, 0.4498, 0.7743], ["O", 0.8742, 0.1535, 0.8616], ["Al", 0.838, 0.5443, 0.6445], ["O", 0.1608, 0.7294, 0.8028], ["Al", 0.8537, 0.9994, 0.9498], ["O", 0.1257, 0.7913, 0.8704], ["Si", 0.4088, 0.841, 0.9413], ["O", 0.7926, 0.1157, 0.9601], ["N", 0.6246, 0.2489, 0.8544], ["N", 0.9166, 0.3007, 0.8145], ["O", 0.6334, 0.8829, 0.7633], ["Si", 0.3715, 0.5195, 0.6408], ["O", 0.5237, 0.5629, 0.9618], ["Al", 0.4738, 0.4258, 0.7994], ["O", 0.8879, 0.0302, 0.6617], ["N", 0.6933, 0.3532, 0.6322], ["Al", 0.4519, 0.5997, 0.8345], ["O", 0.6984, 0.3098, 0.7951], ["O", 0.8645, 0.9904, 0.9135], ["O", 0.6648, 0.0648, 0.6652], ["O", 0.4201, 0.6095, 0.8714], ["O", 0.9921, 0.0049, 0.7208], ["O", 0.1904, 0.3309, 0.9627], ["Al", 0.1196, 0.7041, 0.9437], ["O", 0.9001, 0.5244, 0.7677], ["Al", 0.8638, 0.9708, 0.6978], ["O", 0.7584, 0.7856, 0.6948], ["O", 0.715, 0.3254, 0.9601], ["N", 0.7781, 0.2185, 0.7526], ["O", 0.0176, 0.0502, 0.9632], ["N", 0.1656, 0.5945, 0.6863], ["O", 0.4111, 0.888, 0.7714], ["O", 0.7871, 0.6222, 0.9616], ["O", 0.7366, 0.4433, 0.9097], ["Al", 0.7572, 0.3421, 0.885], ["N", 0.9253, 0.4574, 0.8686], ["Al", 0.8341, 0.5071, 0.9406], ["O", 0.7291, 0.2841, 0.6891], ["O", 0.4424, 0.9015, 0.8725], ["Si", 0.7569, 0.0214, 0.6443], ["Al", 0.5121, 0.332, 0.8451], ["Al", 0.0741, 0.2122, 0.6531], ["O", 0.3469, 0.4811, 0.8084], ["Al", 0.4737, 0.8223, 0.6354], ["N", 0.367, 0.3529, 0.7637], ["Al", 0.2026, 0.1385, 0.8308], ["O", 0.0591, 0.1679, 0.6164], ["Al", 0.783, 0.0655, 0.8932], ["Al", 0.785, 0.0498, 0.7537], ["O", 0.4441, 0.8321, 0.6713], ["Al", 0.4481, 0.7881, 0.7466], ["O", 0.7799, 0.046, 0.7159], ["Al", 0.7239, 0.1727, 0.7157], ["Al", 0.5365, 0.0932, 0.878], ["O", 0.6957, 0.6933, 0.9165], ["N", 0.4885, 0.0058, 0.9575], ["N", 0.3638, 0.6506, 0.624], ["Al", 0.1133, 0.9641, 0.731], ["Al", 0.3129, 0.7398, 0.7933], ["Al", 0.2707, 0.1635, 0.892], ["Al", 0.2862, 0.8864, 0.8871], ["Si", 0.6741, 0.6701, 0.9493], ["O", 0.1852, 0.1715, 0.6717], ["O", 0.9563, 0.295, 0.6635], ["O", 0.8367, 0.673, 0.625], ["O", 0.0862, 0.3557, 0.7737], ["Al", 0.3217, 0.1643, 0.7777], ["O", 0.3166, 0.1535, 0.9635], ["Al", 0.3598, 0.9832, 0.7447], ["Al", 0.6146, 0.8788, 0.8002], ["Si", 0.002, 0.2259, 0.7965], ["O", 0.9951, 0.5436, 0.9617], ["N", 0.3819, 0.2366, 0.8149], ["Al", 0.7763, 0.2607, 0.6537], ["Al", 0.8842, 0.3687, 0.7799], ["N", 0.4658, 0.4555, 0.6268], ["O", 0.9816, 0.6524, 0.9188], ["Al", 0.2722, 0.9927, 0.9451], ["O", 0.111, 0.9487, 0.8227], ["O", 0.1597, 0.3937, 0.8622], ["Al", 0.4954, 0.9996, 0.6836], ["N", 0.8719, 0.7564, 0.8644], ["Al", 0.7884, 0.8185, 0.8916], ["O", 0.3832, 0.1701, 0.6228], ["Al", 0.3288, 0.999, 0.6342], ["Al", 0.3519, 0.6741, 0.6898], ["Al", 0.1469, 0.718, 0.7063], ["O", 0.1026, 0.1986, 0.8157], ["O", 0.9006, 0.0808, 0.7805], ["O", 0.4611, 0.9632, 0.622], ["O", 0.372, 0.0752, 0.8856], ["O", 0.3871, 0.3223, 0.8698], ["Al", 0.5799, 0.6577, 0.6976], ["O", 0.4557, 0.1389, 0.765], ["Al", 0.0821, 0.4735, 0.6576], ["Al", 0.6315, 0.2443, 0.7617], ["O", 0.7394, 0.8473, 0.8195], ["Al", 0.6636, 0.1558, 0.9443], ["O", 0.6564, 0.8738, 0.6283], ["O", 0.3077, 0.7098, 0.9626], ["O", 0.8327, 0.6928, 0.7428], ["O", 0.1696, 0.8689, 0.6244], ["Al", 0.0931, 0.8372, 0.7949], ["N", 0.5875, 0.5349, 0.831], ["O", 0.1883, 0.0524, 0.9215], ["O", 0.2003, 0.4084, 0.6464], ["N", 0.1838, 0.968, 0.7664], ["O", 0.0501, 0.7997, 0.7099], ["O", 0.2451, 0.2944, 0.9106], ["N", 0.6872, 0.8909, 0.874], ["O", 0.5731, 0.5152, 0.7126], ["Al", 0.9944, 0.3535, 0.8526], ["O", 0.5362, 0.0482, 0.7185], ["O", 0.3057, 0.8144, 0.7241], ["O", 0.6232, 0.3446, 0.7334], ["O", 0.2883, 0.0714, 0.7185], ["N", 0.6862, 0.1547, 0.9046], ["O", 0.6389, 0.5149, 0.7749], ["Al", 0.7666, 0.6998, 0.8298], ["O", 0.1458, 0.8477, 0.9657], ["O", 0.1413, 0.074, 0.8656], ["Al", 0.3194, 0.1536, 0.6855], ["Al", 0.5052, 0.7877, 0.885], ["O", 0.4901, 0.3023, 0.6772], ["Al", 0.8593, 0.6993, 0.7063], ["O", 0.6666, 0.0371, 0.8197], ["O", 0.7281, 0.8298, 0.9637], ["Al", 0.5127, 0.3286, 0.6401], ["Al", 0.2974, 0.4157, 0.8821], ["O", 0.9879, 0.5144, 0.6315], ["O", 0.5043, 0.8047, 0.9215], ["Al", 0.6576, 0.4009, 0.6967], ["Al", 0.5317, 0.4309, 0.7442], ["O", 0.4545, 0.749, 0.8158], ["Al", 0.7193, 0.2227, 0.8238], ["O", 0.4372, 0.5885, 0.6724]]}, "structure_after_r2scan": {"lattice_angstrom": [[9.567, 5.524, 0.0], [-9.567, 5.524, 0.0], [0.0, 0.0, 47.766]], "sites_fractional": [["Ga", 0.0006, 0.5056, 0.5903], ["Ga", 0.1619, 0.8347, 0.5873], ["Ga", 0.0115, 0.0162, 0.588], ["Ga", 0.1573, 0.3141, 0.5877], ["Ga", 0.3299, 0.6561, 0.5862], ["Ga", 0.3444, 0.1708, 0.5845], ["Ga", 0.4962, 0.4942, 0.5885], ["Ga", 0.6667, 0.8335, 0.5858], ["Ga", 0.4976, 0.9974, 0.5836], ["Ga", 0.6762, 0.3374, 0.5907], ["Ga", 0.8333, 0.6708, 0.5881], ["Ga", 0.8327, 0.1674, 0.5856], ["N", 0.1659, 0.6671, 0.575], ["N", 0.3325, 0.9985, 0.5721], ["N", 0.1781, 0.1663, 0.5714], ["N", 0.3247, 0.4861, 0.5737], ["N", 0.4999, 0.8299, 0.5729], ["N", 0.5122, 0.3376, 0.5737], ["N", 0.6621, 0.6656, 0.5747], ["N", 0.8355, 0.0006, 0.5745], ["N", 0.6659, 0.1679, 0.5739], ["N", 0.8374, 0.5029, 0.5746], ["N", 0.9976, 0.8408, 0.5744], ["N", 0.0005, 0.3368, 0.5756], ["Ga", 0.1658, 0.6664, 0.5337], ["Ga", 0.3323, 0.9996, 0.5322], ["Ga", 0.1682, 0.1668, 0.5318], ["Ga", 0.3322, 0.4972, 0.5333], ["Ga", 0.4999, 0.8325, 0.5324], ["Ga", 0.5028, 0.3347, 0.5333], ["Ga", 0.6659, 0.6658, 0.5335], ["Ga", 0.834, 0.9997, 0.533], ["Ga", 0.6663, 0.1684, 0.533], ["Ga", 0.8337, 0.4998, 0.5339], ["Ga", 0.9995, 0.8346, 0.5336], ["Ga", 0.0013, 0.3357, 0.5337], ["N", 0.0, 0.5, 0.5196], ["N", 0.1667, 0.8333, 0.5196], ["N", 0.0, 0.0, 0.5196], ["N", 0.1667, 0.3333, 0.5196], ["N", 0.3333, 0.6667, 0.5196], ["N", 0.3333, 0.1667, 0.5196], ["N", 0.5, 0.5, 0.5196], ["N", 0.6667, 0.8333, 0.5196], ["N", 0.5, 0.0, 0.5196], ["N", 0.6667, 0.3333, 0.5196], ["N", 0.8333, 0.6667, 0.5196], ["N", 0.8333, 0.1667, 0.5196], ["Ga", 0.0, 0.5, 0.4787], ["Ga", 0.1667, 0.8333, 0.4787], ["Ga", 0.0, 0.0, 0.4787], ["Ga", 0.1667, 0.3333, 0.4787], ["Ga", 0.3333, 0.6667, 0.4787], ["Ga", 0.3333, 0.1667, 0.4787], ["Ga", 0.5, 0.5, 0.4787], ["Ga", 0.6667, 0.8333, 0.4787], ["Ga", 0.5, 0.0, 0.4787], ["Ga", 0.6667, 0.3333, 0.4787], ["Ga", 0.8333, 0.6667, 0.4787], ["Ga", 0.8333, 0.1667, 0.4787], ["N", 0.1667, 0.6667, 0.4653], ["N", 0.3333, 1.0, 0.4653], ["N", 0.1667, 0.1667, 0.4653], ["N", 0.3333, 0.5, 0.4653], ["N", 0.5, 0.8333, 0.4653], ["N", 0.5, 0.3333, 0.4653], ["N", 0.6667, 0.6667, 0.4653], ["N", 0.8333, 1.0, 0.4653], ["N", 0.6667, 0.1667, 0.4653], ["N", 0.8333, 0.5, 0.4653], ["N", 0.0, 0.8333, 0.4653], ["N", 1.0, 0.3333, 0.4653], ["Ga", 0.1667, 0.6667, 0.4243], ["Ga", 0.3333, 1.0, 0.4243], ["Ga", 0.1667, 0.1667, 0.4243], ["Ga", 0.3333, 0.5, 0.4243], ["Ga", 0.5, 0.8333, 0.4243], ["Ga", 0.5, 0.3333, 0.4243], ["Ga", 0.6667, 0.6667, 0.4243], ["Ga", 0.8333, 1.0, 0.4243], ["Ga", 0.6667, 0.1667, 0.4243], ["Ga", 0.8333, 0.5, 0.4243], ["Ga", 0.0, 0.8333, 0.4243], ["Ga", 1.0, 0.3333, 0.4243], ["N", 0.0, 0.5, 0.4109], ["N", 0.1667, 0.8333, 0.4109], ["N", 0.0, 0.0, 0.4109], ["N", 0.1667, 0.3333, 0.4109], ["N", 0.3333, 0.6667, 0.4109], ["N", 0.3333, 0.1667, 0.4109], ["N", 0.5, 0.5, 0.4109], ["N", 0.6667, 0.8333, 0.4109], ["N", 0.5, 0.0, 0.4109], ["N", 0.6667, 0.3333, 0.4109], ["N", 0.8333, 0.6667, 0.4109], ["N", 0.8333, 0.1667, 0.4109], ["Ga", 0.0, 0.5, 0.3699], ["Ga", 0.1667, 0.8333, 0.3699], ["Ga", 0.0, 0.0, 0.3699], ["Ga", 0.1667, 0.3333, 0.3699], ["Ga", 0.3333, 0.6667, 0.3699], ["Ga", 0.3333, 0.1667, 0.3699], ["Ga", 0.5, 0.5, 0.3699], ["Ga", 0.6667, 0.8333, 0.3699], ["Ga", 0.5, 0.0, 0.3699], ["Ga", 0.6667, 0.3333, 0.3699], ["Ga", 0.8333, 0.6667, 0.3699], ["Ga", 0.8333, 0.1667, 0.3699], ["N", 0.1667, 0.6667, 0.3565], ["N", 0.3333, 1.0, 0.3565], ["N", 0.1667, 0.1667, 0.3565], ["N", 0.3333, 0.5, 0.3565], ["N", 0.5, 0.8333, 0.3565], ["N", 0.5, 0.3333, 0.3565], ["N", 0.6667, 0.6667, 0.3565], ["N", 0.8333, 1.0, 0.3565], ["N", 0.6667, 0.1667, 0.3565], ["N", 0.8333, 0.5, 0.3565], ["N", 0.0, 0.8333, 0.3565], ["N", 1.0, 0.3333, 0.3565], ["H", 0.3333, 1.0, 0.3352], ["H", 0.1667, 0.1667, 0.3352], ["H", 0.3333, 0.5, 0.3352], ["H", 0.5, 0.8333, 0.3352], ["H", 0.6667, 0.6667, 0.3352], ["H", 0.6667, 0.1667, 0.3352], ["H", 0.8333, 0.5, 0.3352], ["H", 0.0, 0.8333, 0.3352], ["H", 1.0, 0.3333, 0.3352], ["Ga", 0.999, 0.5024, 0.999], ["Ga", 0.1624, 0.8331, 0.0033], ["Ga", 0.0065, 0.0061, 0.0013], ["Ga", 0.1668, 0.3323, 0.999], ["Ga", 0.3311, 0.6677, 0.0001], ["Ga", 0.3333, 0.168, 0.0017], ["Ga", 0.4961, 0.5026, 0.9991], ["Ga", 0.67, 0.8315, 0.0026], ["Ga", 0.4944, 0.9978, 0.9979], ["Ga", 0.6693, 0.3315, 0.9987], ["Ga", 0.8286, 0.6614, 0.0015], ["Ga", 0.8285, 0.1634, 0.9995], ["N", 0.1638, 0.6654, 0.0143], ["N", 0.3332, 0.9995, 0.0144], ["N", 0.169, 0.1687, 0.0154], ["N", 0.3317, 0.5024, 0.0133], ["N", 0.5025, 0.8348, 0.0125], ["N", 0.504, 0.3376, 0.0118], ["N", 0.665, 0.6641, 0.0148], ["N", 0.8349, 0.0018, 0.0138], ["N", 0.6621, 0.1626, 0.0128], ["N", 0.8317, 0.4974, 0.0137], ["N", 0.9925, 0.8317, 0.0139], ["N", 0.996, 0.3326, 0.0115], ["Ga", 0.166, 0.6656, 0.0547], ["Ga", 0.3343, 0.0004, 0.0547], ["Ga", 0.1671, 0.1674, 0.0551], ["Ga", 0.3332, 0.5002, 0.0539], ["Ga", 0.5, 0.834, 0.0539], ["Ga", 0.5014, 0.3347, 0.0536], ["Ga", 0.6662, 0.6658, 0.055], ["Ga", 0.834, 0.0009, 0.0546], ["Ga", 0.6657, 0.1659, 0.0538], ["Ga", 0.8332, 0.4992, 0.0543], ["Ga", 0.9983, 0.8332, 0.0548], ["Ga", 0.9997, 0.3334, 0.0533], ["N", 0.0, 0.5, 0.0678], ["N", 0.1667, 0.8333, 0.0678], ["N", 0.0, 0.0, 0.0678], ["N", 0.1667, 0.3333, 0.0678], ["N", 0.3333, 0.6667, 0.0678], ["N", 0.3333, 0.1667, 0.0678], ["N", 0.5, 0.5, 0.0678], ["N", 0.6667, 0.8333, 0.0678], ["N", 0.5, 0.0, 0.0678], ["N", 0.6667, 0.3333, 0.0678], ["N", 0.8333, 0.6667, 0.0678], ["N", 0.8333, 0.1667, 0.0678], ["Ga", 0.0, 0.5, 0.1087], ["Ga", 0.1667, 0.8333, 0.1087], ["Ga", 0.0, 0.0, 0.1087], ["Ga", 0.1667, 0.3333, 0.1087], ["Ga", 0.3333, 0.6667, 0.1087], ["Ga", 0.3333, 0.1667, 0.1087], ["Ga", 0.5, 0.5, 0.1087], ["Ga", 0.6667, 0.8333, 0.1087], ["Ga", 0.5, 0.0, 0.1087], ["Ga", 0.6667, 0.3333, 0.1087], ["Ga", 0.8333, 0.6667, 0.1087], ["Ga", 0.8333, 0.1667, 0.1087], ["N", 0.1667, 0.6667, 0.1221], ["N", 0.3333, 1.0, 0.1221], ["N", 0.1667, 0.1667, 0.1221], ["N", 0.3333, 0.5, 0.1221], ["N", 0.5, 0.8333, 0.1221], ["N", 0.5, 0.3333, 0.1221], ["N", 0.6667, 0.6667, 0.1221], ["N", 0.8333, 1.0, 0.1221], ["N", 0.6667, 0.1667, 0.1221], ["N", 0.8333, 0.5, 0.1221], ["N", 0.0, 0.8333, 0.1221], ["N", 1.0, 0.3333, 0.1221], ["Ga", 0.1667, 0.6667, 0.1631], ["Ga", 0.3333, 1.0, 0.1631], ["Ga", 0.1667, 0.1667, 0.1631], ["Ga", 0.3333, 0.5, 0.1631], ["Ga", 0.5, 0.8333, 0.1631], ["Ga", 0.5, 0.3333, 0.1631], ["Ga", 0.6667, 0.6667, 0.1631], ["Ga", 0.8333, 1.0, 0.1631], ["Ga", 0.6667, 0.1667, 0.1631], ["Ga", 0.8333, 0.5, 0.1631], ["Ga", 0.0, 0.8333, 0.1631], ["Ga", 1.0, 0.3333, 0.1631], ["N", 0.0, 0.5, 0.1765], ["N", 0.1667, 0.8333, 0.1765], ["N", 0.0, 0.0, 0.1765], ["N", 0.1667, 0.3333, 0.1765], ["N", 0.3333, 0.6667, 0.1765], ["N", 0.3333, 0.1667, 0.1765], ["N", 0.5, 0.5, 0.1765], ["N", 0.6667, 0.8333, 0.1765], ["N", 0.5, 0.0, 0.1765], ["N", 0.6667, 0.3333, 0.1765], ["N", 0.8333, 0.6667, 0.1765], ["N", 0.8333, 0.1667, 0.1765], ["Ga", 0.0, 0.5, 0.2175], ["Ga", 0.1667, 0.8333, 0.2175], ["Ga", 0.0, 0.0, 0.2175], ["Ga", 0.1667, 0.3333, 0.2175], ["Ga", 0.3333, 0.6667, 0.2175], ["Ga", 0.3333, 0.1667, 0.2175], ["Ga", 0.5, 0.5, 0.2175], ["Ga", 0.6667, 0.8333, 0.2175], ["Ga", 0.5, 0.0, 0.2175], ["Ga", 0.6667, 0.3333, 0.2175], ["Ga", 0.8333, 0.6667, 0.2175], ["Ga", 0.8333, 0.1667, 0.2175], ["N", 0.1667, 0.6667, 0.2309], ["N", 0.3333, 1.0, 0.2309], ["N", 0.1667, 0.1667, 0.2309], ["N", 0.3333, 0.5, 0.2309], ["N", 0.5, 0.8333, 0.2309], ["N", 0.5, 0.3333, 0.2309], ["N", 0.6667, 0.6667, 0.2309], ["N", 0.8333, 1.0, 0.2309], ["N", 0.6667, 0.1667, 0.2309], ["N", 0.8333, 0.5, 0.2309], ["N", 0.0, 0.8333, 0.2309], ["N", 1.0, 0.3333, 0.2309], ["H", 0.3333, 1.0, 0.2522], ["H", 0.1667, 0.1667, 0.2522], ["H", 0.3333, 0.5, 0.2522], ["H", 0.5, 0.8333, 0.2522], ["H", 0.6667, 0.6667, 0.2522], ["H", 0.6667, 0.1667, 0.2522], ["H", 0.8333, 0.5, 0.2522], ["H", 0.0, 0.8333, 0.2522], ["H", 1.0, 0.3333, 0.2522], ["O", 0.3611, 0.0243, 0.6702], ["N", 0.8062, 0.5513, 0.6823], ["O", 0.8746, 0.7044, 0.7989], ["Al", 0.7608, 0.9821, 0.8425], ["Al", 0.048, 0.8841, 0.8568], ["N", 0.2672, 0.8278, 0.9229], ["Al", 0.1873, 0.1875, 0.9448], ["Si", 0.8068, 0.6003, 0.7709], ["O", 0.4735, 0.707, 0.7174], ["O", 0.3184, 0.6203, 0.7661], ["Al", 0.9522, 0.6236, 0.8811], ["O", 0.796, 0.1511, 0.6238], ["Al", 0.2634, 0.4414, 0.7744], ["O", 0.8658, 0.1444, 0.8618], ["Al", 0.8337, 0.5417, 0.6447], ["O", 0.152, 0.7223, 0.8028], ["Al", 0.8491, 0.9939, 0.9498], ["O", 0.1196, 0.7844, 0.8705], ["Si", 0.4024, 0.8316, 0.9412], ["O", 0.7851, 0.108, 0.9603], ["N", 0.6173, 0.2415, 0.8549], ["N", 0.9088, 0.2938, 0.815], ["O", 0.6253, 0.8762, 0.7637], ["Si", 0.3694, 0.517, 0.6409], ["O", 0.5202, 0.5571, 0.9621], ["Al", 0.4649, 0.4173, 0.7995], ["O", 0.8842, 0.0278, 0.6624], ["N", 0.6912, 0.3501, 0.6324], ["Al", 0.4444, 0.5916, 0.8346], ["O", 0.6894, 0.3019, 0.7959], ["O", 0.8596, 0.9828, 0.9135], ["O", 0.6598, 0.0605, 0.6651], ["O", 0.4129, 0.6004, 0.8717], ["O", 0.9871, 0.0023, 0.7212], ["O", 0.185, 0.3237, 0.9626], ["Al", 0.1056, 0.7019, 0.9425], ["O", 0.8903, 0.5155, 0.7682], ["Al", 0.8576, 0.9667, 0.6985], ["O", 0.7526, 0.7809, 0.6951], ["O", 0.7111, 0.3193, 0.9606], ["N", 0.7706, 0.212, 0.7534], ["O", 0.0131, 0.0446, 0.9631], ["N", 0.162, 0.5926, 0.6857], ["O", 0.4017, 0.8792, 0.7716], ["O", 0.7823, 0.6171, 0.962], ["O", 0.7219, 0.4276, 0.9108], ["Al", 0.7498, 0.3343, 0.8855], ["N", 0.9184, 0.4507, 0.8695], ["Al", 0.8248, 0.4994, 0.9406], ["O", 0.7238, 0.2784, 0.6896], ["O", 0.437, 0.8935, 0.8726], ["Si", 0.7552, 0.0201, 0.6446], ["Al", 0.5046, 0.3243, 0.8451], ["Al", 0.0715, 0.2104, 0.6533], ["O", 0.3389, 0.4734, 0.8086], ["Al", 0.4735, 0.8206, 0.6359], ["N", 0.3592, 0.3443, 0.7639], ["Al", 0.1958, 0.1315, 0.8312], ["O", 0.0558, 0.164, 0.6167], ["Al", 0.7765, 0.0565, 0.8934], ["Al", 0.7776, 0.0438, 0.7544], ["O", 0.4423, 0.8283, 0.6716], ["Al", 0.4408, 0.7806, 0.747], ["O", 0.773, 0.0412, 0.7164], ["Al", 0.7169, 0.1681, 0.7166], ["Al", 0.5304, 0.085, 0.8781], ["O", 0.6909, 0.6858, 0.9167], ["N", 0.4773, 0.0009, 0.957], ["N", 0.3641, 0.6491, 0.6241], ["Al", 0.1079, 0.9601, 0.731], ["Al", 0.3038, 0.731, 0.7935], ["Al", 0.2651, 0.155, 0.8924], ["Al", 0.2803, 0.8776, 0.887], ["Si", 0.6698, 0.6649, 0.9495], ["O", 0.183, 0.1704, 0.6718], ["O", 0.9539, 0.2939, 0.6634], ["O", 0.8301, 0.6689, 0.6252], ["O", 0.0791, 0.3475, 0.7742], ["Al", 0.3136, 0.1566, 0.7778], ["O", 0.3144, 0.1499, 0.9639], ["Al", 0.3529, 0.9763, 0.7449], ["Al", 0.6051, 0.8711, 0.8006], ["Si", 0.9945, 0.2192, 0.7972], ["O", 0.9897, 0.5415, 0.9612], ["N", 0.374, 0.2285, 0.8151], ["Al", 0.7729, 0.2584, 0.6543], ["Al", 0.8744, 0.3604, 0.7806], ["N", 0.4635, 0.4522, 0.6269], ["O", 0.9668, 0.6469, 0.9181], ["Al", 0.2782, 0.9904, 0.9454], ["O", 0.1038, 0.9418, 0.8226], ["O", 0.151, 0.3852, 0.8629], ["Al", 0.4912, 0.9947, 0.6841], ["N", 0.8648, 0.7473, 0.8642], ["Al", 0.7828, 0.8101, 0.8916], ["O", 0.3828, 0.1672, 0.6229], ["Al", 0.326, 0.9957, 0.6345], ["Al", 0.3473, 0.6704, 0.6902], ["Al", 0.1417, 0.7151, 0.7057], ["O", 0.0944, 0.1906, 0.8163], ["O", 0.8923, 0.0737, 0.7813], ["O", 0.4565, 0.9579, 0.622], ["O", 0.3667, 0.0665, 0.8863], ["O", 0.3789, 0.3129, 0.8699], ["Al", 0.5743, 0.652, 0.6981], ["O", 0.4479, 0.1309, 0.7655], ["Al", 0.0796, 0.4721, 0.6571], ["Al", 0.6235, 0.2377, 0.7624], ["O", 0.7295, 0.8378, 0.8197], ["Al", 0.6576, 0.1501, 0.9441], ["O", 0.6558, 0.8731, 0.6281], ["O", 0.3136, 0.7049, 0.9634], ["O", 0.8283, 0.6864, 0.7427], ["O", 0.1659, 0.8693, 0.6242], ["Al", 0.0859, 0.8311, 0.7946], ["N", 0.5788, 0.5256, 0.8312], ["O", 0.1874, 0.0452, 0.9222], ["O", 0.1972, 0.406, 0.6456], ["N", 0.1771, 0.9614, 0.7662], ["O", 0.0448, 0.7968, 0.7093], ["O", 0.239, 0.2859, 0.911], ["N", 0.6816, 0.882, 0.8742], ["O", 0.5688, 0.5096, 0.7128], ["Al", 0.9859, 0.3455, 0.8531], ["O", 0.5297, 0.0421, 0.719], ["O", 0.2989, 0.8082, 0.7241], ["O", 0.6161, 0.3369, 0.7337], ["O", 0.2829, 0.0664, 0.7185], ["N", 0.6802, 0.1461, 0.9047], ["O", 0.6311, 0.5088, 0.7749], ["Al", 0.758, 0.6912, 0.8296], ["O", 0.1445, 0.8453, 0.9656], ["O", 0.1353, 0.0649, 0.8661], ["Al", 0.3153, 0.1495, 0.6857], ["Al", 0.4993, 0.7794, 0.8851], ["O", 0.4865, 0.2973, 0.6775], ["Al", 0.8544, 0.6948, 0.7062], ["O", 0.6587, 0.029, 0.8203], ["O", 0.7242, 0.8247, 0.9639], ["Al", 0.5105, 0.3257, 0.6405], ["Al", 0.2894, 0.4059, 0.8823], ["O", 0.9864, 0.5138, 0.631], ["O", 0.5023, 0.8012, 0.9215], ["Al", 0.6531, 0.3962, 0.6973], ["Al", 0.5233, 0.4226, 0.7443], ["O", 0.4455, 0.7409, 0.8161], ["Al", 0.7113, 0.2145, 0.8243], ["O", 0.4323, 0.5836, 0.6727]]}, "definitions": "The barrier for holes is the channel's valence edge less the insulator's, and that for electrons is the insulator's conduction edge less the channel's. By our own rule, the glass's valence edge passes over one filled level for every 20 anions, which in oxides usually puts it 0.2 to 0.7 eV under the highest, and with nitrogen can put it further. Its conduction edge passes over up to as many empty levels that are spread over fewer than ten atoms.", "run_times": ["r²SCAN and HSE06 on the channel's crystal (4 atoms): 11 s on 16 vCPUs (Intel Xeon).", "melt, quench and vibrations of the glass with PET-MAD, 6 runs (125 atoms): 1,931 to 3,127 s each on 4 vCPUs (AMD EPYC).", "r²SCAN relaxation of the glass in the DFT code, 6 runs (125 atoms): 85 to 412 s each on 16 vCPUs (AMD EPYC, Intel Xeon).", "levels of the glass in the DFT code, once with HSE06 and twice with dielectric-dependent PBE0, 6 runs (125 atoms): 119 to 422 s each on 16 vCPUs (AMD EPYC, Intel Xeon).", "melt and quench of the insulator on the channel with PET-MAD, 10 runs (316 atoms): 1,594 to 2,667 s each on 16 vCPUs (AMD EPYC).", "r²SCAN relaxation of the stack in the DFT code, 10 runs (406 atoms): 342 to 750 s each on 16 vCPUs (AMD EPYC, Intel Xeon)."]}